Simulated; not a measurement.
{"formula": "Rb2(SH)I", "space_group": "P2_1/m", "property": "orbital make-up of the electronic states", "method": {"name": "r²SCAN+rVV10, with Löwdin's projections of the states", "program": "our DFT code", "known_error": "In our tests on 61 crystals, our DFT code and VASP agreed within 0.05 eV on a centre and 1 point on a share nine times in ten, but another choice of orbitals often changes a share by 10 to 60% of itself, and typically moves a centre by 0.1 eV, or by 0.3 for an early metal's d and 0.7 for a metal's p."}, "notes": ["Our DFT code projects the states on free atoms' orbitals, made orthogonal by Löwdin's method, and our own script averages over energy, so counts and shares are approximate.", "A shell's centre is the mean energy of the middle 80% of its filled states, over all its element's atoms, and its marks are the means around their 10% and 90% points. Its count includes its share of the bonds, so a formally empty shell has one too.", "Energies are from the valence-band top, and states are counted down to −12 eV, or −17 for Rb 4p, S 3p and I 5p. A shell may have gaps between its marks, so its centre is a mean and needn't be a level. Weight in a distant band can pull a mark far out, and the centre too.", "The shares of the highest filled and the lowest empty state are means over any states that are degenerate with them. Those within 0.3 eV can differ, since a flatter band nearby can outweigh that state.", "These states are calculated without spin–orbit coupling, which would split I 5p and Rb 4p.", "The remaining notes are on the crystal's structure and ground state.", "The gap in r²SCAN+rVV10 is typically 20 to 30% too narrow, by our tests."], "caution": "Some of these results are doubtful; see the notes after them.", "structure": {"cell": {"a": 7.11, "b": 5.168, "c": 9.529, "beta": 99.32}, "sites": [["Rb", "2e", 0.2141, 0.25, 0.3559], ["Rb", "2e", 0.2659, 0.25, 0.9039], ["H", "2e", 0.6348, 0.25, 0.7575], ["S", "2e", 0.7684, 0.25, 0.8751], ["I", "2e", 0.7171, 0.25, 0.3675]], "relaxed_in": "r²SCAN+rVV10", "starting_structure": "a calculated one from the Alexandria database"}, "values": {"filled_shells": {"Rb 4p": {"electrons_per_atom": 6.0, "centre_eV": -9.72, "lower_mark_eV": -9.8, "upper_mark_eV": -9.6}, "H 1s": {"electrons_per_atom": 0.9, "centre_eV": -7.31, "lower_mark_eV": -11.8, "upper_mark_eV": -3.7}, "S 3p": {"electrons_per_atom": 5.0, "centre_eV": -0.92, "lower_mark_eV": null, "upper_mark_eV": -0.1}, "I 5p": {"electrons_per_atom": 5.7, "centre_eV": -0.95, "lower_mark_eV": -1.3, "upper_mark_eV": -0.6}}, "shares_within_0.3_eV_of_the_valence_band_top_percent": {"S 3p": 88, "I 5p": 8, "the rest": 4}, "shares_within_0.3_eV_of_the_conduction_band_bottom_percent": {"H 1s": 4, "S 3p": 3, "I 5p": 1, "the rest": 92}, "shares_of_the_highest_filled_state_percent": {"S 3p": 85, "I 5p": 13, "the rest": 2}, "shares_of_the_lowest_empty_state_percent": {"H 1s": 3, "S 3p": 2, "the rest": 95}}, "ground_state": {"method": "r²SCAN+rVV10", "program": "our DFT code", "energy_above_hull_meV_per_atom": 13, "magnetic_order": "none"}, "notes_on_the_results": {"notes": ["Part of S 3p lies far down, among the s bands, which pull its lower mark down to −3.8 eV, so that isn't given as a value.", "The highest energy at which Rb 4p holds most of the states is −9.47 eV, and the next band begins 5.50 eV above that.", "The rest of the states lies in shells that aren't named, such as most elements' outer s, or in no orbital, as between the atoms. At the conduction-band bottom it is so large that the named shells are a poor description. Most metals' empty p shells aren't projected on, so their neighbours' counts and shares take in part of that weight."]}, "run_times": {"this_property": ["Our DFT code, r²SCAN+rVV10 single point with density of states (10 atoms, 60 k-points, 528-point k-mesh for the density of states): 26 s on 16 vCPUs (Intel Xeon)."]}}